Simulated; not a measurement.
{"film": "amorphous In–Ga–Zn oxide (In:Ga:Zn = 5:1:3)", "defect": "two H in an oxygen vacancy", "method": "Plane-wave PAW DFT in VASP 6.6.1, with the potentials In_d, Ga_d_GW, Zn, O and H, at 450 eV, in a periodic amorphous cell of about 72 metal atoms, made self-consistent at the one k-point (¼, ¼, ¼). Each run begins with a rough one in PBEsol, which in a charged cell gives a BRMIX warning, as it starts from neutral atoms. Every run is a single point at a structure that r²SCAN relaxed in our DFT code, in a cell that a learned potential had quenched. A defect's structure is a minimum from a search about one site. It needn't be the lowest there, nor its charge the stable one. The cell has one defect for about 100 O, and a uniform background cancels any charge. Its O are matched to the perfect film's by the least movement, which also names any vacant site, and a distance from the defect is from the nearest of that site and its H. r²SCAN and LAK are meta-GGAs, and HSE06 is a screened hybrid. A quadrupole coupling, as NMR sees it, is C_Q = eQV_zz/h, where V_zz is the largest principal value in size of the electric field gradient at the nucleus, with the atoms at rest and no spin. η is that tensor's asymmetry, from 0 to 1, and near 1 the sign of C_Q means little. Q is 2.85783 for ²H, −25.58 for ¹⁷O, 772 for ¹¹⁵In, 107 for ⁷¹Ga and 122 for ⁶⁷Zn, in mb (Pyykkö, Mol. Phys. 116, 1328, 2018), the last good to 8%. The cores are frozen, so their polarisation is left out. The atoms described are any H, any hydroxyl's O, the nearest metal to any H on metal and, where electrons are trapped, the nearby metal or pair of metals whose spheres gain most s electrons in r²SCAN. Beside an H, those must also match the metals that hold the electrons in our DFT code. If that leaves no O or no metal, the most changed one is added, which is that within 4 Å whose 1s level the defect moves most, up or down. In, Ga and Zn count as bonded to O within 2.65, 2.35 and 2.5 Å, and to H within 2.45, 2.2 and 2.25, and H to O within 1.3.", "film's_making": "The film is modelled by 6 cubic, periodic and stoichiometric cells of 168 atoms, with no surface and no hydrogen of their own. A learned potential cooled each from a melt, at 10 K/ps from 1,900 to 700 K, at no pressure. 2 more of this film's cells were dropped for beginning to crystallise. r²SCAN relaxed the cells to zero pressure, though a cube keeps a shear stress of about 1 GPa, and aged them: it put a vacancy (neutral, and +2) or a proton at each O, or a hydride beside each metal atom, relaxed, undid that and relaxed again, and kept any form that was over 0.04 eV lower with no O–O or metal–metal bond. A wider search can still find lower ones. A sputtered or ALD film isn't made so, and its structure may differ.", "known_errors": "Against PySCF's r²SCAN with all electrons in 11 small molecules, the gradients at In, Ga and Zn were on average 10 to 12% too small with the usual potentials, and 2 to 4% with semicore ones, which free the next s and p shells. With either they were about 4% too small at O, and 3% too large at H. In four cells of amorphous InGaZnO₄, semicore potentials raised In's by 10%, Ga's by 9% and Zn's by 4%. No value here is corrected for that. In five defects' cells with the usual potentials, a cutoff of 600 eV or four k-points moved an element's in r²SCAN by under 1% on average. No larger cell was tried, and no second code has repeated a film.", "lab_check": "Against seven measured couplings of Zn, Ga and O in crystalline oxides and hydroxides, r²SCAN's median miss was 20%, which misses our bar of 15%, LAK's 20% and HSE06's 18%. r²SCAN's were 20 to 26% too small at three Ga, 43% at the one Zn, and up to 17% too large at three O. With semicore potentials, which we tried afterwards, its median miss was 18%. We found none at In or H, or in a film.", "series": "Quadrupole couplings: pairs of H in oxygen vacancies in amorphous In–Ga–Zn oxide (In:Ga:Zn = 5:1:3)", "cell": {"name": "cell 4, site 110", "atoms_with_no_defect": "In40 Ga8 Zn24 O96", "side_Å": 13.02, "film's_density_g/cm³": 6.31}, "charge": "+2", "hydrogen_is": "one H on metal and a hydroxyl", "metals_about_the_vacant_site_in_the_perfect_film": "In3Zn", "atoms_within_4_Å_of_the_defect_or_described_below,_by_their_numbers_in_this_cell,_xyz_in_Å": "the vacant site: 0.46 0.08 0.05; H 167: 0.00 0.00 0.00; H 168: 2.56 0.58 0.48; O 88: 2.62 -0.41 0.59; O 108: 2.21 2.25 0.57; In 37: -0.59 -0.91 1.53; In 8: -0.34 0.59 -1.84; In 3: 1.95 -1.75 -0.95; Zn 48: 0.78 2.16 1.77; O 93: 1.28 -0.51 -2.49; O 157: 0.56 0.52 2.84; In 5: 4.55 -1.42 0.85; O 105: 3.62 1.14 -2.11; O 166: -2.04 1.55 -1.35; O 147: 5.44 0.48 0.92; O 89: -2.10 -2.00 0.56; In 14: 2.03 -0.93 3.07; In 36: 2.62 2.90 -1.48; In 30: 3.78 3.26 1.57; O 150: 0.87 -2.31 2.06; O 79: 0.43 2.68 -1.75; O 116: -1.36 -1.28 -2.57; In 10: 5.35 0.99 -1.05; O 159: 0.44 -3.12 -0.66; O 135: -1.14 2.68 1.46; O 109: -2.35 -0.03 2.35; O 80: 4.05 1.89 3.18; O 164: 4.61 3.13 -0.41; O 130: 4.02 -1.31 3.00; In 28: -1.61 -2.95 -1.24; O 72: 3.08 -3.06 0.29; In 15: -1.31 3.43 -0.56; O 124: 5.54 -1.37 -1.17", "about_this_form": ["The film doesn't go back once this defect is undone, so its changes include a lasting rearrangement."], "nuclei": [{"nucleus": "²H of atom 167", "is": "an H on metal", "neighbours_(and_how_many_O_each_metal_has)": "In at 1.87 Å (4 O), In at 1.96 Å (4 O); nearest O at 2.71 and 2.84 Å", "C_Q_MHz": {"r²SCAN": 0.064, "LAK": 0.066, "HSE06": 0.066}, "η": {"r²SCAN": 0.04, "LAK": 0.04, "HSE06": 0.03}}, {"nucleus": "²H of atom 168", "is": "a hydroxyl's H", "neighbours_(and_how_many_O_each_metal_has)": "nearest O at 1.000 and 1.71 Å; its O has In at 2.14 Å (5 O), In at 2.20 Å (6 O), In at 2.60 Å (5 O)", "C_Q_MHz": {"r²SCAN": 0.196, "LAK": 0.194, "HSE06": 0.196}, "η": {"r²SCAN": 0.01, "LAK": 0.01, "HSE06": 0.01}}, {"nucleus": "¹⁷O of atom 88", "is": "a hydroxyl's O", "neighbours_(and_how_many_O_each_metal_has)": "In at 2.14 Å (5 O), In at 2.20 Å (6 O), In at 2.60 Å (5 O); H at 1.000 Å", "from_the_defect_Å": 1.0, "in_the_perfect_film": "In at 2.12 Å (6 O), In at 2.15 Å (5 O), In at 2.27 Å (6 O), In at 2.29 Å (6 O)", "moved_from_there_Å": 2.1, "in_the_perfect_film_in_r²SCAN": {"C_Q_MHz": 4.06, "η": 0.28}, "C_Q_MHz": {"r²SCAN": -4.6, "LAK": -4.78, "HSE06": -4.67}, "η": {"r²SCAN": 0.53, "LAK": 0.48, "HSE06": 0.54}}, {"nucleus": "¹¹⁵In of atom 37", "is": "the nearest metal to an H on metal", "neighbours": "O at 2.09, 2.10, 2.13 and 2.25 Å; H at 1.87 Å; nearest metal Ga at 2.99 Å", "from_the_defect_Å": 1.87, "in_the_perfect_film": "O at 2.06, 2.10, 2.10, 2.14 and 2.35 Å; nearest metal Ga at 2.96 Å", "moved_from_there_Å": 0.06, "in_the_perfect_film_in_r²SCAN": {"C_Q_MHz": 160, "η": 0.8}, "C_Q_MHz": {"r²SCAN": -162, "LAK": -159, "HSE06": -174}, "η": {"r²SCAN": 0.52, "LAK": 0.52, "HSE06": 0.57}}], "other_atoms_within_4_Å": {"columns": "the atom (and its neighbours), its distance from the defect in Å, C_Q in MHz in the perfect film in r²SCAN, the same here in r²SCAN, LAK and HSE06, and η here in r²SCAN", "rows": ["O 108 (In2Zn, was In2Zn2) 1.71 1.85 3.40 3.17 3.56 0.50", "In 8 (4 O and 1 H, was 5 O) 1.96 -304 -410 -408 -438 0.58", "In 3 (5 O, was 6 O) 2.56 222 -157 -157 -167 0.99", "Zn 48 (4 O) 2.71 -26.5 -23.9 -24.3 -25.0 0.84", "O 93 (In3Zn) 2.73 -2.95 3.61 3.36 3.84 0.70", "O 157 (In2Zn2) 2.83 2.30 2.47 2.29 2.63 0.49", "In 5 (6 O) 2.84 -166 -194 -192 -205 0.37", "O 105 (In3) 2.86 4.23 5.82 5.30 6.17 0.44", "O 166 (In3) 2.89 4.63 4.65 4.19 4.96 0.73", "O 147 (In2Zn) 2.92 4.01 3.32 3.13 3.51 0.57", "O 89 (In2Ga) 2.96 4.46 4.47 3.99 4.81 0.49", "In 14 (5 O) 3.04 -293 -280 -278 -299 0.55", "In 36 (6 O) 3.04 -351 -231 -230 -245 0.52", "In 30 (5 O) 3.14 -185 -205 -202 -217 0.65", "O 150 (In2Ga) 3.15 3.16 5.12 4.76 5.34 0.61", "O 79 (In3Zn) 3.17 2.46 2.72 2.57 2.88 0.31", "O 116 (In2Zn2) 3.17 -2.37 -2.26 -2.15 -2.43 0.43", "In 10 (5 O) 3.22 414 343 338 361 0.51", "O 159 (In3, was In3Ga) 3.22 -1.79 2.53 2.37 2.69 0.78", "O 135 (In3Zn) 3.26 -2.36 -2.24 -2.15 -2.26 0.74", "O 109 (In2GaZn) 3.32 1.55 1.38 1.32 1.42 0.42", "O 80 (In2Zn) 3.35 5.64 5.21 4.79 5.48 0.59", "O 164 (In3Ga) 3.39 -2.73 3.00 2.83 3.09 0.86", "O 130 (In3Zn) 3.47 2.96 -2.57 -2.44 -2.71 0.62", "In 28 (5 O) 3.59 -172 -165 -164 -174 0.27", "O 72 (In2GaZn, was In3Ga) 3.68 -2.53 3.47 3.30 3.62 0.34", "In 15 (6 O) 3.71 65 104 104 108 0.53", "O 124 (In4, was In3Zn) 3.92 1.69 2.62 2.51 2.73 0.38"]}, "run_times": ["r²SCAN ground state, with core levels and field gradients, in VASP, 2 runs (168 to 169 atoms): 633 to 646 s each on 16 vCPUs (AMD EPYC).", "LAK ground state, with core levels and field gradients, in VASP (169 atoms): 818 s on 16 vCPUs (AMD EPYC).", "HSE06 ground state, with core levels and field gradients, in VASP (169 atoms): 3,535 s on 16 vCPUs (Intel Xeon)."]}